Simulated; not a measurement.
{"formula": "ScTi2NiCu2Al3", "space_group": "Amm2", "property": "magnetic ground state among collinear orders", "method": {"name": "r²SCAN", "program": "our DFT code", "known_error": "On metals of V to Ni other than oxides and halides in our tests, it told rightly whether a magnet has a net moment or is an antiferromagnet in 82 of 96, made strong magnets' net moments 14% too large on average, and gave moments to 13 of 22 that have no magnetic order. Its competing phases and elements may have used any of our builds. Put on one zero, their energies agreed within 0.13 meV per atom in nine of ten, but about one magnetic run in fifty ended in another state."}, "values": {"magnetic_order": "none", "kind_of_order_is_decided_in_this_method": true, "net_moment_μB_per_formula_unit": 0.0}, "structure": {"cell": {"a": 3.857, "b": 11.022, "c": 6.359}, "sites": [["Sc", "2a", 0, 0, 0], ["Ti", "4d", 0, 0.2049, 0.3832], ["Ni", "2a", 0, 0, 0.577], ["Cu", "4e", 0.5, 0.1698, 0.0887], ["Al", "2b", 0.5, 0, 0.3436], ["Al", "4e", 0.5, 0.1241, 0.7069]], "relaxed_in": "r²SCAN", "starting_structure": "a calculated one from the Open Quantum Materials Database"}, "ground_state": {"method": "r²SCAN", "program": "our DFT code", "energy_above_hull_meV_per_atom": 40}, "repeats": [{"of": "relaxation and ground state", "report": ["VASP relaxed ScTi₂NiCu₂Al₃ again in r²SCAN, from our DFT code's structure but with its own starting spins, with VASP's own PAW files and energies of the elements. Our DFT code's values are in brackets.", "It has space group Amm2, with a = 3.858 Å (3.857 Å), b = 11.019 Å (11.022 Å), c = 6.353 Å (6.359 Å), and no atom shifted by more than 0.006 Å within the cell.", "Formation energy: −0.452 eV per atom (−0.451).", "Volume: 15.01 Å³ per atom (15.02).", "Gap: 0.00 eV (0.00)."], "run_times": {"this_calculation": ["VASP, r²SCAN single point, 4 runs (9 atoms): from 3.3 min (45 k-points, spin-polarised, light settings) to 13 min (240 k-points, spin-polarised, light settings) on 4 vCPUs (AMD EPYC), summing to 29 min.", "The learned potential PET-OMat, finite-difference Hessian to precondition DFT's relaxation (9 atoms): 10 s on 4 vCPUs (AMD EPYC).", "VASP, r²SCAN relaxation (9 atoms, 144 k-points, 2 steps): 3.0 min on 16 vCPUs (AMD EPYC).", "VASP, r²SCAN single point with band energies (9 atoms, 320 k-points, bands at 166 k-points): 8.3 min on 16 vCPUs (AMD EPYC).", "Together these used 5.0 vCPU-hours."]}}], "notes_on_the_results": {"notes": ["No lower state came from starting with parallel or opposed spins."]}}